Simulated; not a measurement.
{"formula": "V3Ir", "space_group": "Pm-3n", "property": "relaxed structure and ground state", "method": {"name": "r²SCAN+rVV10", "program": "dft", "spin_orbit_shift_from": {"band gap": "r²SCAN+rVV10+SOC", "formation energy": "r²SCAN+rVV10+SOC"}, "in_general": "The crystal is relaxed with density functional theory in a plane-wave PAW code, using r²SCAN+rVV10, with spin. That is r²SCAN, a meta-GGA functional, with the nonlocal rVV10 term for dispersion forces. DFT starts from a learned potential's guess (PET-MAD or PET-OMat) where that lies near the starting structure, and from the starting structure too where the guess goes far. A few collinear magnetic orders are tried wherever a moment survives, and the relaxation keeps the starting symmetry unless such an order lowers it. All this is at 0 K, for perfectly ordered crystals, without zero-point energy, spin–orbit coupling or a Hubbard U."}, "values": {"volume_Å3_per_atom": 13.35, "density_g_per_cm3": 10.73, "formation_energy_eV_per_atom": -0.558, "cohesive_energy_eV_per_atom": 6.16, "band_gap_eV": 0.0, "formation_energy_with_spin_orbit_eV_per_atom": -0.567, "band_gap_with_spin_orbit_eV": 0.0, "magnetic_order": "none"}, "structure": {"cell": {"a": 4.745}, "sites": [["V", "6c", 0.25, 0, 0.5], ["Ir", "2a", 0, 0, 0]], "relaxed_in": "r²SCAN+rVV10", "starting_structure": "a measured one from the Crystallography Open Database", "before_relaxation": {"space_group": "Pm-3n", "cell": {"a": 4.786}, "sites": [["V", "6c", 0.25, 0, 0.5], ["Ir", "2a", 0, 0, 0]]}}, "measured": ["Measured at an unlisted temperature: a = 4.786 Å (Giessen et al., Journal of the Less-Common Metals 13, 62, 1967; COD 1523683). The relaxed volume is 2.5% smaller."], "notes_on_the_results": {"notes": ["Relaxed V₃Ir: space group Pm-3n, 8 atoms in the primitive cell, 13.35 Å³ per atom, 10.73 g/cm³", "Neighbours: V has 10 V (2 at 2.37 and 8 at 2.91 Å) and 4 Ir at 2.65 Å. Ir has 12 V at 2.65 Å [icosahedron].", "Formation energy: −0.558 eV per atom, from bcc V (space group Im-3m) and fcc Ir (space group Fm-3m).", "Cohesive energy: 6.16 eV per atom, from free atoms. The elements' own are V 4.93, Ir 7.60. The calculated values leave out spin–orbit coupling.", "Magnetism: no moments. No lower state came from starting with parallel or opposed spins.", "Band gap (r²SCAN+rVV10): none, so it is a metal. The density of states at the Fermi level, averaged over about 0.1 eV, is 0.45 per eV per atom.", "In r²SCAN+rVV10 it is a metal with spin–orbit coupling and without it. The coupling raises the density of states at the Fermi level by 0.01 per eV per atom, to 0.46.", "In r²SCAN+rVV10 the coupling lowers the formation energy by 0.009 eV per atom, to −0.567."]}, "run_times": {"this_calculation": ["r²SCAN+rVV10 single point, 8 runs (8 atoms): from 3 s (432 k-points, light settings) to 2.1 min (500 k-points, spin-polarised, light settings) on 4 vCPUs, summing to 4.0 min.", "r²SCAN+rVV10 single point, 3 runs (16 atoms, spin-polarised, light settings): from 13 s (6×6×6 k-mesh) to 31 s (250 k-points) on 16 vCPUs (AMD EPYC), summing to 63 s.", "r²SCAN+rVV10 relaxation (8 atoms, 500 k-points, 4 steps): 33 s on 4 vCPUs (Intel Xeon).", "r²SCAN+rVV10 single point with band energies, 2 runs (8 atoms, 500 k-points, bands at 85 k-points): 10 to 11 s each on 4 vCPUs (AMD EPYC).", "r²SCAN+rVV10 single point with density of states (8 atoms, 256 k-points, 2,048-point k-mesh for the density of states): 17 s on 4 vCPUs (Intel Xeon).", "r²SCAN+rVV10+SOC single point with density of states (8 atoms, 256 k-points, 2,048-point k-mesh for the density of states): 23 s on 16 vCPUs (AMD EPYC).", "Together these used 44 vCPU-minutes."]}}